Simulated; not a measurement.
{"formula": "K7O2IBr2", "space_group": "I4/mmm", "property": "effective masses", "method": {"name": "r²SCAN+rVV10 without spin–orbit coupling or phonons, as the bare bands' conductivity masses, averaged over each edge's carriers at 300 K", "program": "The DFT code and BoltzTraP2 26.3.1", "known_error": "In our tests against HSE06 with spin–orbit coupling, r²SCAN's mean masses were 8% off for the electrons of 12 semiconductors and 13% off for the holes of nine, which were mostly too light."}, "notes": ["A carrier's mass is the harmonic mean over directions.", "The distance to the next band is the least at one k-point, among the states within 0.1 eV of the edge.", "Spin–orbit coupling on its heavy atoms can change the masses markedly.", "Values are capped at 50 mₑ. A heavier mass is only rough, and the interpolation's noise can make it far too light.", "The remaining notes are on the crystal's structure and ground state.", "The gap in r²SCAN+rVV10 is typically 20 to 30% too narrow, by our tests."], "values": {"electron_mass_mₑ": 0.45, "electron_masses_by_direction_mₑ": {"in the ab plane": 0.42, "along c": 0.54}, "electron_density_of_states_mass_mₑ": 0.44, "effective_density_of_conduction_states_at_300_K_per_cm3": 7.3e+18, "conduction_bottom_at": "Γ", "distance_to_the_next_conduction_band_eV": 0.94, "hole_mass_mₑ": 2.0, "hole_masses_by_direction_mₑ": {"in the ab plane": 1.3, "along c": "over 50"}, "hole_density_of_states_mass_mₑ": 5.3, "effective_density_of_valence_states_at_300_K_per_cm3": 3e+20, "valence_top_at": "Γ", "distance_to_the_next_valence_band_eV": 0.0}, "structure": {"cell": {"a": 5.172, "c": 26.812}, "sites": [["K", "2a", 0, 0, 0], ["K", "4e", 0, 0, 0.1928], ["K", "8g", 0, 0.5, 0.0986], ["O", "4e", 0, 0, 0.0989], ["I", "2b", 0, 0, 0.5], ["Br", "4e", 0, 0, 0.3156]], "relaxed_in": "r²SCAN+rVV10", "starting_structure": "a calculated one from the Alexandria database"}, "ground_state": {"method": "r²SCAN+rVV10", "program": "dft", "energy_above_hull_meV_per_atom": 2, "magnetic_order": "none"}, "notes_on_the_results": {"notes": ["Holes, whose edge lies at Γ: 1.32 mₑ in the ab plane and 230 along c, with a harmonic mean of 1.97. Their density-of-states mass, with all bands and valleys, is 5.27 mₑ. Two bands meet at the edge, to within 5 meV."]}, "run_times": {"this_property": ["r²SCAN+rVV10 single point with band energies, 2 runs (12 atoms, 25 k-points): 9 s (bands at 1 k-point) and 16 s (bands at 22 k-points) on 4 vCPUs (Intel Xeon).", "r²SCAN+rVV10 single point with band energies, 5 runs (12 atoms, 25 k-points): from 9 s (bands at 320 k-points) to 17 s (bands at 106 k-points) on 16 vCPUs, summing to 63 s.", "BoltzTraP2, band interpolation and Boltzmann transport (12 atoms, 6 bands, 447 irreducible k-points): 12 s on 4 vCPUs (Intel Xeon).", "Together these used 19 vCPU-minutes."]}}